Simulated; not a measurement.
{"formula": "Sr2ZnReO6", "space_group": "I4/m", "property": "orbital make-up of the electronic states", "method": {"name": "r²SCAN, with Löwdin's projections of the states", "program": "our DFT code", "known_error": "In our tests on 61 crystals, our DFT code and VASP agreed within 0.05 eV on a centre and 1 point on a share nine times in ten, but another choice of orbitals often changes a share by 10 to 60% of itself, and typically moves a centre by 0.1 eV, or by 0.3 for an early metal's d and 0.7 for a metal's p."}, "notes": ["Our DFT code projects the states on free atoms' orbitals, made orthogonal by Löwdin's method, and our own script averages over energy, so counts and shares are approximate.", "A shell's centre is the mean energy of the middle 80% of its filled states, over all its element's atoms, and its marks are the means around their 10% and 90% points. Its count includes its share of the bonds, so a formally empty shell has one too.", "What a shell has below the lowest energy that is counted, as in the 2s bands of N, O and F, is left out, so its count can be short.", "In our tests against measurement (in arXiv:1505.05245 and arXiv:2007.11150), r²SCAN put the d states of Zn and Cd 1.6 to 3.2 eV too high.", "Energies are from the Fermi level, and states are counted down to −12 eV, or −17 for Zn 3d. A shell may have gaps between its marks, so its centre is a mean and needn't be a level. Weight in a distant band can pull a mark far out, and the centre too.", "Densities of states are of both spins, and are converged to about 5%, except beside narrow peaks and in dips. Those at the Fermi level are averaged over about 0.1 eV, so beside a steep edge they take in its tail.", "The rest of the states lies in shells that aren't named, such as most elements' outer s, or in no orbital, as between the atoms. Most metals' empty p shells aren't projected on, so their neighbours' counts and shares take in part of that weight.", "The empty d shell of Sr is projected on for the shares, and not for the counts.", "The d shell of Sr is wide enough to take in part of the neighbours' states, so its weight at the Fermi level can be too high.", "These states are calculated without spin–orbit coupling, which would split Re 5d.", "The remaining notes are on the crystal's structure and ground state.", "Without a U, r²SCAN can turn an insulating oxide or halide with moments into a metal.", "The magnetic orders were compared without spin–orbit coupling, which is strong on Re, and can change which is lowest.", "r²SCAN can give a metal moments that are too large, or that the real one lacks, and can choose the wrong order."], "caution": "The crystal's structure or ground state is in some doubt; see the notes after the results.", "values": {"filled_shells": {"Zn 3d": {"electrons_per_atom": 9.9, "centre_eV": -6.48, "lower_mark_eV": -7.7, "upper_mark_eV": -4.1}, "Re 5d": {"electrons_per_atom": 4.1, "centre_eV": -6.47, "lower_mark_eV": -8.2, "upper_mark_eV": -1.3}, "O 2p": {"electrons_per_atom": 5.1, "centre_eV": -4.71, "lower_mark_eV": -7.6, "upper_mark_eV": -2.9}}, "states_at_the_fermi_level_per_eV_per_atom": 0.25, "mean_states_per_eV_per_atom_in_ranges_from_the_fermi_level": {"−1.5 to 0 eV": 0.067, "−0.3 to 0 eV": 0.22, "0 to 0.3 eV": 0.39, "0 to 1.5 eV": 0.33}, "shares_at_the_fermi_level_percent": {"Re 5d": 56, "O 2p": 36, "Sr 4d": 4, "the rest": 4}, "states_at_the_fermi_level_per_eV_per_atom_of_its_element": {"Sr 4d": 0.052, "Zn 3d": 0.01, "Re 5d": 1.37, "O 2p": 0.15}}, "structure": {"cell": {"a": 5.538, "c": 8.071}, "sites": [["Sr", "4d", 0, 0.5, 0.25], ["Zn", "2a", 0, 0, 0], ["Re", "2b", 0, 0, 0.5], ["O", "4e", 0, 0, 0.2596], ["O", "8h", 0.219, 0.3023, 0]], "relaxed_in": "r²SCAN", "starting_structure": "a measured one from the Crystallography Open Database"}, "ground_state": {"method": "r²SCAN", "program": "our DFT code", "energy_above_hull_meV_per_atom": 19, "magnetic_order": "ferromagnetic"}, "notes_on_the_results": {"notes": ["Within 1.5 eV of the Fermi level the density of states, per eV and atom and averaged over about 0.1 eV, is highest (0.58) at +0.55 eV. It stays above half of that from +0.03 to +0.97 eV. Unaveraged, it is under 0.002, as in a gap or a very light band, from about −2.43 to −0.58 eV.", "The remaining notes are on the crystal's structure and ground state.", "A distortion to a lower symmetry strains the crystal by up to 0.4% and shifts atoms by up to 0.01 Å, which is averaged out in the structure that is given."]}, "run_times": {"this_property": ["Our DFT code, r²SCAN single point with density of states, 2 runs (10 atoms, 9×9×9 k-mesh, 16×16×16 k-mesh for the density of states, spin-polarised): 90 s to 1.9 min each on 16 vCPUs (AMD EPYC).", "Of these, the runs added for the analysis of the shells (methods run: r²SCAN) used 24 vCPU-minutes.", "Of these, the runs added for the analysis of the Fermi level (methods run: r²SCAN) used 31 vCPU-minutes.", "A calculation may also rest on runs that weren't added for it."]}}